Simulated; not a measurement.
{"formula": "ZnBeSi2N4", "space_group": "I-4", "property": "dielectric response", "method": {"name": "r²SCAN perturbation theory, at 0 K", "program": "dft", "known_error": "In our tests against measurements, in r²SCAN, electronic permittivities of main-group and closed-shell compounds were typically 4% too high (65 crystals), and static ones under 20 were 4% off (85, mostly measured at room temperature)."}, "notes": ["The indices and the reflectance, at normal incidence, hold well below the gap and above the vibrations, and the polarisability is by Clausius and Mossotti's relation. A single permittivity is a mean over directions, and the single index and the reflectance follow from the mean electronic permittivity. The principal indices are listed lowest first, and the birefringence is their spread.", "Tensors have x along a and y in the plane of a and b, and a Born tensor is that of the atom at its site's listed position, with a row for each direction of the field. An element's sites are numbered in the structure's order.", "The listed frequencies are harmonic, at Γ and transverse, with each degenerate set given once. Stability away from Γ wasn't calculated.", "The static permittivity is for a cell that keeps its shape, so it leaves out any part from a piezoelectric strain.", "The remaining notes are on the crystal's structure and ground state.", "The gap in r²SCAN is typically 20 to 30% too narrow, by our tests."], "structure": {"cell": {"a": 4.24, "c": 8.256}, "sites": [["Zn", "2a", 0, 0, 0], ["Be", "2c", 0, 0.5, 0.25], ["Si", "2b", 0, 0, 0.5], ["Si", "2d", 0, 0.5, 0.75], ["N", "8g", 0.219, 0.2311, 0.6336]], "relaxed_in": "r²SCAN", "starting_structure": "a calculated one from the Open Quantum Materials Database"}, "values": {"static_permittivity": 8.94, "electronic_permittivity": 4.61, "ionic_permittivity": 4.34, "refractive_index": 2.15, "principal_refractive_indices": [2.145, 2.147, 2.147], "birefringence": 0.002, "reflectance_below_the_gap": 0.133, "electronic_polarisability_Å3_per_formula_unit": 9.67, "static_permittivity_tensor": [[9.06, 0, 0], [0, 9.06, 0], [0, 0, 8.71]], "electronic_permittivity_tensor": [[4.61, 0, 0], [0, 4.61, 0], [0, 0, 4.6]], "born_charges_e": [{"site": "Zn", "mean": 1.73, "tensor": [[1.76, 0.06, 0], [-0.06, 1.76, 0], [0, 0, 1.67]]}, {"site": "Be", "mean": 1.89, "tensor": [[1.98, -0.02, 0], [0.02, 1.98, 0], [0, 0, 1.73]]}, {"site": "Si1", "mean": 3.18, "tensor": [[3.13, -0.16, 0], [0.16, 3.13, 0], [0, 0, 3.28]]}, {"site": "Si2", "mean": 3.22, "tensor": [[3.13, 0.01, 0], [-0.01, 3.13, 0], [0, 0, 3.41]]}, {"site": "N", "mean": -2.51, "tensor": [[-2.43, 0.06, -0.03], [0, -2.56, -0.36], [-0.01, -0.34, -2.52]]}], "infrared_active_frequencies_cm-1": [243, 254, 473, 488, 534, 579, 609, 655, 734, 771, 857, 895], "permittivity_that_each_adds": [0.07, 0.19, 0.11, 0.0, 0.47, 0.68, 0.77, 0.02, 0.99, 0.16, 0.53, 0.33], "other_optical_frequencies_cm-1": [625, 708, 872], "highest_polar_longitudinal_frequency_cm-1": 1045}, "ground_state": {"method": "r²SCAN", "program": "dft", "energy_above_hull_meV_per_atom": 51, "magnetic_order": "none"}, "notes_on_the_results": {"notes": ["Of the 4.34 that the ions add to the mean permittivity, 0.99 comes from the vibration at 734 cm⁻¹ (kinetic energy 53% N and 45% Si), 0.77 from that at 609 cm⁻¹ (72% N and 18% Be) and 0.68 from that at 579 cm⁻¹ (45% Be, 38% N and 15% Si). The lowest vibration that adds 0.1 or more is at 254 cm⁻¹ (58% Zn, 19% Si and 19% N), and adds 0.19. The polar vibrations' mean frequency, weighted by what each adds and taken over inverse squares, is 583 cm⁻¹. That leaves out those under 254 cm⁻¹, which together add only 0.07.", "The lowest optical vibration's kinetic energy is 61% Zn, 24% Si and 13% N, and the highest one's 80% N and 20% Si."]}, "run_times": {"this_property": ["r²SCAN DFPT Γ-point phonons, permittivity and Born charges with their ground state (8 atoms, 128 k-points, further k-points of its own for the field's response): 12 s on 16 vCPUs (AMD EPYC)."]}}